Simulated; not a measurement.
{"formula": "MgCo6As2P2", "space_group": "Amm2", "property": "Bader charges", "method": {"name": "r²SCAN, with Bader's analysis of the density", "program": "our DFT code", "known_error": "In our tests on over 100 crystals, our DFT code's and VASP's mean charges of an element differed by 0.01 e in the median, and by about 0.3 e at most, in perchlorates, where our DFT code's match a calculation with all the electrons."}, "notes": ["Sites are numbered by element in the order of the structure's list, and are given only where an element's atoms differ by 0.05 e or more.", "A Bader charge is not an oxidation state: in a salt it's usually smaller, and in an alloy it also counts how the atoms share the space.", "Our own script averages the atoms' charges, and gives any maximum of the density on a bond between two like atoms of a non-metal or metalloid to those atoms.", "Electrons between the atoms, as in an electride, count as an atom's unless the density has a maximum there.", "The remaining notes are on the crystal's structure and ground state.", "r²SCAN puts the magnetic metals Cr, Fe and Co too low in energy beside many of their compounds, so one that has been made can seem unstable, most of all where that element is among its competing phases.", "r²SCAN can give a metal moments that are too large, or that the real one lacks, and can choose the wrong order."], "values": {"mean_charges_e": {"Mg": 1.67, "Co": 0.1, "As": -0.48, "P": -0.66}, "charges_of_unlike_sites_e": {"Co1": 0.27, "Co2": -0.05, "Co3": 0.22, "Co4": -0.03, "As1": -0.41, "As2": -0.55}, "mean_basin_volumes_Å3": {"Mg": 5.4, "Co": 10.9, "As": 15.4, "P": 15.2}}, "structure": {"cell": {"a": 3.412, "b": 6.688, "c": 11.555}, "sites": [["Mg", "2a", 0, 0, 0], ["Co", "2a", 0, 0, 0.4688], ["Co", "2b", 0.5, 0, 0.8154], ["Co", "4d", 0, 0.2, 0.2833], ["Co", "4e", 0.5, 0.1992, 0.602], ["As", "2a", 0, 0, 0.6751], ["As", "2b", 0.5, 0, 0.1906], ["P", "4e", 0.5, 0.2223, 0.4155]], "relaxed_in": "r²SCAN", "starting_structure": "a calculated one from the Open Quantum Materials Database"}, "ground_state": {"method": "r²SCAN", "program": "our DFT code", "energy_above_hull_meV_per_atom": 88, "magnetic_order": "ferromagnetic"}, "run_times": {"this_property": ["Our DFT code, r²SCAN single point with Bader charges (11 atoms, 660 k-points, spin-polarised): 69 s on 16 vCPUs (AMD EPYC)."]}}